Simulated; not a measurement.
{"formula": "RbCuMnS2", "space_group": "I-4m2", "property": "relaxed structure and formation energy", "method": {"name": "r²SCAN", "program": "dft", "known_error": "On compounds other than oxides and halides in our tests, it missed measured formation enthalpies by 0.06 eV per atom and volumes by 1.6% on average. Its competing phases and elements may have used any of our builds. Put on one zero, their energies agreed within 0.13 meV per atom in nine of ten, but about one magnetic run in fifty ended in another state."}, "notes": ["A learned potential took the relaxation's first steps, and DFT finished it. No distortion of lower symmetry was looked for, except any that an order of spins or orbitals brings, so the crystal may be unstable against one.", "The hull is built from a list of measured and predicted phases of these elements, in the same method. Most of those were relaxed by a learned potential and then loosely by DFT, which in a few left the potential's cell as it was.", "In our tests the cohesive energies of 22 transition metals missed by 0.4 eV per atom on average, and a compound carries its elements' errors in proportion.", "The formation energy is relative to bcc Rb, fcc Cu, antiferromagnetic δ-Mn (lower in r²SCAN than its usual form) and orthorhombic S₈.", "Our list of phases has no other structure of this formula, so none was compared.", "The relaxed crystal is itself among the listed phases, one from the Materials Project.", "Its gap is called direct or indirect in the zone of the magnetic cell, which is twice as large as the crystal's primitive cell and folds its bands.", "r²SCAN can choose the wrong magnetic order, or give one to a crystal that really has none."], "caution": "Some of these results are doubtful; see the notes after them.", "structure": {"cell": {"a": 3.961, "c": 13.666}, "sites": [["Rb", "2a", 0, 0, 0], ["Cu", "2c", 0, 0.5, 0.25], ["Mn", "2d", 0, 0.5, 0.75], ["S", "4e", 0, 0, 0.3491]], "relaxed_in": "r²SCAN", "before_relaxation": {"source": "a calculated one from the Materials Project", "space_group": "I-4m2", "cell": {"a": 4.003, "c": 13.723}, "sites": [["Rb", "2a", 0, 0, 0], ["Cu", "2c", 0, 0.5, 0.25], ["Mn", "2d", 0, 0.5, 0.75], ["S", "4e", 0, 0, 0.35]]}}, "values": {"formation_energy_eV_per_atom": -1.044, "energy_above_hull_meV_per_atom": 0, "cohesive_energy_eV_per_atom": 3.8, "band_gap_eV": 2.07, "gap_is_direct": false, "least_direct_gap_eV": 2.23, "density_g_per_cm3": 4.15, "volume_Å3_per_atom": 21.44, "magnetic_order": "antiferromagnetic", "kind_of_order_is_decided_in_this_method": true, "net_moment_μB_per_formula_unit": 0.0, "dimensions_of_bonding": 3, "is_polar": false, "nearest_neighbours_Å": {"Cu–S": 2.4, "Mn–S": 2.4, "Rb–S": 3.48}, "neighbours": {"Rb": "8 S at 3.48 Å [RbS₈ cube]", "Cu": "4 S at 2.40 Å and 4 Mn at 2.80 Å [CuS₄ tetrahedron]", "Mn": "4 S at 2.40 Å and 4 Cu at 2.80 Å [MnS₄ tetrahedron]", "S": "2 Cu at 2.40 Å, 2 Mn at 2.40 Å and 4 Rb at 3.48 Å"}, "shortest_distances_of_other_pairs_Å": {"Rb–Cu": 3.95, "Rb–Mn": 3.95, "Rb–Rb": 3.96, "Cu–Cu": 3.96, "Mn–Mn": 3.96}, "lowest_mixture_of_other_formulas": [{"formula": "Rb2Mn3S4", "space_group": "Ibam", "share_of_atoms": 0.6, "formation_energy_eV_per_atom": -1.313, "structure_is_from": "the Materials Project"}, {"formula": "RbCu3S2", "space_group": "P-3m1", "share_of_atoms": 0.4, "formation_energy_eV_per_atom": -0.607, "structure_is_by_analogy": true}], "energy_above_that_mixture_meV_per_atom": -14}, "notes_on_the_results": {"notes": ["Through its 4 S, Cu shares edges with 4 Mn, and corners with 4 Cu (Cu–S–Cu 111°). Through its 4 S, Mn shares edges with 4 Cu, and corners with 4 Mn (Mn–S–Mn 111°). That count leaves out Rb.", "Without a U, the gap in r²SCAN of a compound with moments on an open d shell can be several times too narrow."]}, "run_times": {"relaxation_and_ground_state": ["r²SCAN single point, 9 runs (spin-polarised): from 6 s (5 atoms, 64 k-points, light settings) to 29 s (10 atoms, 200 k-points) on 4 vCPUs, summing to 98 s.", "r²SCAN relaxation, 2 runs (spin-polarised, 5 steps): 10 s (5 atoms, 100 k-points) and 27 s (10 atoms, 48 k-points) on 4 vCPUs (AMD EPYC).", "r²SCAN single point with band energies, 2 runs (10 atoms, 200 k-points, spin-polarised): 10 s (bands at 23 k-points) and 15 s (bands at 83 k-points) on 16 vCPUs (AMD EPYC).", "Together these used 16 vCPU-minutes."]}}